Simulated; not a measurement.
{"formula": "La2ZnCrO6", "space_group": "P-1", "property": "magnetocrystalline anisotropy and orbital moments", "method": {"name": "r²SCAN with spin–orbit coupling, in the projected form, by second variation", "program": "dft", "known_error": "Our tests hardly cover such a crystal, and so don't give its error. r²SCAN has no unique form for spins that can tilt. On 60 random magnets with small cells, in the DFT code but with older PAW data and coarser k-meshes, the spin–orbit part in its multicollinear form, which we trust less, differed from the projected form's by a median of 21%, and had the other sign for 6. In the projected form, second variation came within 10% of self-consistent runs for 56 of the 58 of those that had both."}, "notes": ["These values belong to the calculated collinear order, which may well not be the real one, and another order would have others.", "An element's sites are numbered as they come in the structure.", "The remaining notes are on the crystal's structure and ground state.", "r²SCAN+U can choose the wrong magnetic order, or give one to a crystal that really has none.", "With a U, an order of the d orbitals can distort a crystal far more than it really does."], "caution": "Some of these results are doubtful; see the notes after them.", "structure": {"cell": {"a": 5.457, "b": 5.508, "c": 5.512, "alpha": 60.28, "beta": 60.83, "gamma": 89.87}, "sites": [["La", "2i", 0.2424, 0.7419, 0.5067], ["Zn", "1a", 0, 0, 0], ["Cr", "1e", 0.5, 0.5, 0], ["O", "2i", 0.2102, 0.3031, 0.0087], ["O", "2i", 0.2218, 0.306, 0.4876], ["O", "2i", 0.3421, 0.817, 0.9246]], "relaxed_in": "r²SCAN+U (U = 1 eV on Cr)", "starting_structure": "a calculated one from the Alexandria database"}, "values": {"anisotropy_constant_MJ_per_m3": 0.024, "anisotropy_energy_meV_per_magnetic_atom": 0.018, "easy_axis": "[1 1 −0.03]", "hard_axis": "[−0.61 −0.37 1]", "direction_is_clear_of_the_known_error": false, "orbital_moments_μB": {"spins along [1 1 −0.03]": {"Cr": -0.034}, "spins along [−0.65 1 −0.38]": {"Cr": -0.033}}}, "ground_state": {"method": "r²SCAN+U", "program": "dft", "energy_above_hull_meV_per_atom": 21, "magnetic_order": "antiferromagnetic", "kind_of_order_is_decided_in_this_method": false}, "notes_on_the_results": {"notes": ["In the calculated order, spins are opposed in all of the Cr–Cr pairs at 5.46 Å and in half at 5.51 Å. The real crystal's pattern can be another.", "These values may be far off, even in sign, since it is an insulator whose Cr has 2 of one spin's d orbitals, and none of the other's, over 80% full.", "Spin–orbit coupling is added to the collinear state by second variation. In r²SCAN the spin moments within atomic spheres are Cr ±1.63, O2 ±0.03 μB. This calculation leaves out the U, so its moments and gap differ from the ground state's. Without spin–orbit coupling, and on a rough k-mesh, the gap is about 0.7 eV.", "The easiest direction comes out as [1 1 −0.03]. Spins along [−0.65 1 −0.38] cost 0.0177 meV per magnetic atom more, and along [−0.61 −0.37 1], the hardest, 0.1906. The barrier between the first two is K = 0.0238 MJ/m³, to within about 0.0002 from the k-points and their smearing. K is less than semilocal functionals usually miss by in an insulator, so which direction is easier isn't settled.", "In meV per magnetic atom, the energy along [−0.65 1 −0.38] less that along [1 1 −0.03] is made of +0.0157 from spin–orbit coupling in second variation and +0.0020 from the dipolar fields between the atoms (without a sample's shape). Half the change in each element's spin–orbit energy is La +0.0001, Zn +0.0007, Cr +0.0142, O +0.0010. That splits what two elements cause together equally between them, and would add up to the first part if second order were exact.", "Orbital moments are means over a site's atoms, projected on orthogonalised (Löwdin) atomic orbitals, in second variation, and positive where parallel to the atom's spin.", "The dipolar part is summed over the spin density of the run without spin–orbit coupling. It leaves out each atom's field on itself, taking an atom to be all the points that lie nearest to it. With touching spheres as the atoms, it would be +0.0019 meV per magnetic atom, in place of +0.0020.", "In its projected form, r²SCAN sees the spin density only along the direction that is being tested, so a tilt of the spins away from that direction has no exchange field.", "The finest k-mesh has 600 points, with a smearing of 0.05 eV. The directions are compared by their free energies at that smearing. The PAW data and the cutoff, of 594 eV, are the defaults of the DFT code.", "The anisotropy is for 0 K, and includes the dipolar energy. We haven't tested the orbital moments against measurements. The anisotropy belongs to the distorted crystal, and can be quite different in space group R-3, with which the relaxation began.", "The remaining notes are on the crystal's structure and ground state.", "The crystal's relaxation began in space group R-3 with 10 atoms in the primitive cell, and didn't keep that symmetry.", "The magnetic order is undecided, since the lowest states are too close to rank with confidence.", "The gap depends on the order: in r²SCAN+U and on the same k-points, another state, with a net moment of 2.0 μB per formula unit, has a gap that is 0.21 eV narrower.", "In our tests on oxides of tetravalent or pentavalent Cr, so narrow a gap in r²SCAN with a U was typically a quarter of HSE06's. So it may be several times too narrow, though the only one that we could set against measurement was too wide."]}, "run_times": {"this_property": ["r²SCAN single point (20 atoms, 75 k-points, spin-polarised): 34 s on 8 vCPUs (Intel Xeon).", "NumPy and SciPy, dipolar sum over the spin density: 9 s on 8 vCPUs (Intel Xeon).", "r²SCAN single point with force-theorem magnetic anisotropy, continued from the converged state (20 atoms, 75 k-points, 600-point k-mesh for the non-self-consistent bands, spin-polarised): 7.9 min on 8 vCPUs (Intel Xeon).", "Together these used 69 vCPU-minutes."]}}